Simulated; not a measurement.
{"series": "Ions by the loss of H from SiH2Clₙ, in the gas", "what_changes": "the number of Cl ligands, n", "about": "These values are gathered from the members' own records, and the series may have further members that aren't given here. A pair of members is compared in the methods that have both. The methods disagree on it if two put it in opposite orders, each by more than any stated margin, and it's otherwise too close to tell if one is within that margin. Signs are counted likewise. A percentage is null where the mean size is within the margin. Agreement between methods doesn't show that they're right.", "quantities": [{"quantity": "the threshold at 0 K of dissociative attachment, with the electron on what is lost, in eV", "methods_and_checks": ["A threshold is the least energy that an electron has to bring for the parts at rest, with no barrier or resonance calculated, and a negative one means that the step gives out energy. Single points in PySCF, in a triple-zeta basis with diffuse functions (quadruple zeta for CCSD(T)), on ωB97X-D3(BJ) structures, with a shared spin–orbit shift and, unless the value is vertical, zero-point energy. A member may never have been made. Each ion has the lowest form that any start reached. Other isomers weren't searched for, and may lie lower. Thresholds of attachment aren't checked against measurements."], "members": [{"member": "e⁻ + SiH2 → SiH + H⁻", "ωB97M-V": 2.52, "PBE0-D3(BJ)": 2.5, "r²SCAN-D4": 2.43, "B2GP-PLYP-D3(BJ)": 2.63, "CCSD(T)": 2.52}, {"member": "e⁻ + SiH2Cl → SiHCl + H⁻", "ωB97M-V": 1.61, "PBE0-D3(BJ)": 2.0, "r²SCAN-D4": 2.07, "B2GP-PLYP-D3(BJ)": 2.0, "CCSD(T)": 1.77}, {"member": "e⁻ + SiH2Cl2 → SiHCl2 + H⁻", "ωB97M-V": 3.14, "PBE0-D3(BJ)": 3.09, "r²SCAN-D4": 2.99, "B2GP-PLYP-D3(BJ)": 3.29, "CCSD(T)": 3.19}], "agreement": {"margin": 0.05, "all methods": {"on_each_member's_sign": {"agree": 3, "disagree": 0}, "on_each_pair's_order": {"agree": 3, "disagree": 0}}, "PBE0-D3(BJ) against ωB97M-V": {"on_each_member's_sign": {"agree": 3, "disagree": 0}, "on_each_pair's_order": {"agree": 3, "disagree": 0}, "mean_difference": 0.107, "mean_absolute_difference_as_percent_of_the_mean_size": 6.3, "mean_absolute_difference_in_changes_between_members_as_percent_of_their_mean_size": 28.8}, "r²SCAN-D4 against ωB97M-V": {"on_each_member's_sign": {"agree": 3, "disagree": 0}, "on_each_pair's_order": {"agree": 3, "disagree": 0}, "mean_difference": 0.0733, "mean_absolute_difference_as_percent_of_the_mean_size": 9.6, "mean_absolute_difference_in_changes_between_members_as_percent_of_their_mean_size": 39.9}, "B2GP-PLYP-D3(BJ) against ωB97M-V": {"on_each_member's_sign": {"agree": 3, "disagree": 0}, "on_each_pair's_order": {"agree": 3, "disagree": 0}, "mean_difference": 0.217, "mean_absolute_difference_as_percent_of_the_mean_size": 8.9, "mean_absolute_difference_in_changes_between_members_as_percent_of_their_mean_size": 18.3}, "CCSD(T) against ωB97M-V": {"on_each_member's_sign": {"agree": 3, "disagree": 0}, "on_each_pair's_order": {"agree": 3, "disagree": 0}, "mean_difference": 0.07, "mean_absolute_difference_as_percent_of_the_mean_size": 2.9, "mean_absolute_difference_in_changes_between_members_as_percent_of_their_mean_size": 10.5}}}, {"quantity": "the threshold at 0 K of dissociative ionisation, in eV", "methods_and_checks": ["A threshold is the least energy that an electron has to bring for the parts at rest, with no barrier or resonance calculated, and a negative one means that the step gives out energy. Single points in PySCF, in a triple-zeta basis with diffuse functions (quadruple zeta for CCSD(T)), on ωB97X-D3(BJ) structures, with a shared spin–orbit shift and, unless the value is vertical, zero-point energy. A member may never have been made. Each ion has the lowest form that any start reached. Other isomers weren't searched for, and may lie lower. The check that follows covers only the members that are marked as within it. On 16 measured thresholds of dissociative ionisation (of halomethanes, three hydrides and three carbonyls), ωB97M-V is off by a mean of 0.25 eV (2.1%), which passes the limit of 3% that was set beforehand, as do its trends."], "members": [{"member": "e⁻ + SiH2 → SiH⁺ + H + 2 e⁻", "ωB97M-V": 11.01, "PBE0-D3(BJ)": 11.16, "r²SCAN-D4": 11.31, "B2GP-PLYP-D3(BJ)": 11.01, "CCSD(T)": 11.16}, {"member": "e⁻ + SiH2Cl → SiHCl⁺ + H + 2 e⁻", "ωB97M-V": 11.5, "PBE0-D3(BJ)": 11.58, "r²SCAN-D4": 11.64, "B2GP-PLYP-D3(BJ)": 11.52, "CCSD(T)": 11.66}, {"member": "e⁻ + SiH2Cl2 → SiHCl2⁺ + H + 2 e⁻", "ωB97M-V": 11.59, "PBE0-D3(BJ)": 11.57, "r²SCAN-D4": 11.6, "B2GP-PLYP-D3(BJ)": 11.56, "CCSD(T)": 11.69}], "agreement": {"margin": 0.05, "all methods": {"on_each_member's_sign": {"agree": 3, "disagree": 0}, "on_each_pair's_order": {"agree": 2, "disagree": 0, "too_close_to_tell": 1}}, "PBE0-D3(BJ) against ωB97M-V": {"on_each_member's_sign": {"agree": 3, "disagree": 0}, "on_each_pair's_order": {"agree": 2, "disagree": 0, "too_close_to_tell": 1}, "mean_difference": 0.07, "mean_absolute_difference_as_percent_of_the_mean_size": 0.7, "mean_absolute_difference_in_changes_between_members_as_percent_of_their_mean_size": 29.3}, "r²SCAN-D4 against ωB97M-V": {"on_each_member's_sign": {"agree": 3, "disagree": 0}, "on_each_pair's_order": {"agree": 2, "disagree": 0, "too_close_to_tell": 1}, "mean_difference": 0.15, "mean_absolute_difference_as_percent_of_the_mean_size": 1.3, "mean_absolute_difference_in_changes_between_members_as_percent_of_their_mean_size": 50.0}, "B2GP-PLYP-D3(BJ) against ωB97M-V": {"on_each_member's_sign": {"agree": 3, "disagree": 0}, "on_each_pair's_order": {"agree": 2, "disagree": 0, "too_close_to_tell": 1}, "mean_difference": -0.00333, "mean_absolute_difference_as_percent_of_the_mean_size": 0.1, "mean_absolute_difference_in_changes_between_members_as_percent_of_their_mean_size": 8.6}, "CCSD(T) against ωB97M-V": {"on_each_member's_sign": {"agree": 3, "disagree": 0}, "on_each_pair's_order": {"agree": 2, "disagree": 0, "too_close_to_tell": 1}, "mean_difference": 0.137, "mean_absolute_difference_as_percent_of_the_mean_size": 1.2, "mean_absolute_difference_in_changes_between_members_as_percent_of_their_mean_size": 10.3}}}, {"quantity": "the threshold at 0 K of dissociative attachment, with the electron on what remains, in eV", "methods_and_checks": ["A threshold is the least energy that an electron has to bring for the parts at rest, with no barrier or resonance calculated, and a negative one means that the step gives out energy. Single points in PySCF, in a triple-zeta basis with diffuse functions (quadruple zeta for CCSD(T)), on ωB97X-D3(BJ) structures, with a shared spin–orbit shift and, unless the value is vertical, zero-point energy. A member may never have been made. Each ion has the lowest form that any start reached. Other isomers weren't searched for, and may lie lower. Thresholds of attachment aren't checked against measurements."], "members": [{"member": "e⁻ + SiH2 → SiH⁻ + H", "ωB97M-V": 2.15, "PBE0-D3(BJ)": 1.74, "r²SCAN-D4": 1.65, "B2GP-PLYP-D3(BJ)": 2.0, "CCSD(T)": 2.0}, {"member": "e⁻ + SiH2Cl → SiHCl⁻ + H", "ωB97M-V": 1.32, "PBE0-D3(BJ)": 1.3, "r²SCAN-D4": 1.38, "B2GP-PLYP-D3(BJ)": 1.39, "CCSD(T)": 1.36}, {"member": "e⁻ + SiH2Cl2 → SiHCl2⁻ + H", "ωB97M-V": 1.48, "PBE0-D3(BJ)": 1.45, "r²SCAN-D4": 1.54, "B2GP-PLYP-D3(BJ)": 1.55, "CCSD(T)": 1.57}], "agreement": {"margin": 0.05, "all methods": {"on_each_member's_sign": {"agree": 3, "disagree": 0}, "on_each_pair's_order": {"agree": 3, "disagree": 0}}, "PBE0-D3(BJ) against ωB97M-V": {"on_each_member's_sign": {"agree": 3, "disagree": 0}, "on_each_pair's_order": {"agree": 3, "disagree": 0}, "mean_difference": -0.153, "mean_absolute_difference_as_percent_of_the_mean_size": 9.3, "mean_absolute_difference_in_changes_between_members_as_percent_of_their_mean_size": 47.0}, "r²SCAN-D4 against ωB97M-V": {"on_each_member's_sign": {"agree": 3, "disagree": 0}, "on_each_pair's_order": {"agree": 3, "disagree": 0}, "mean_difference": -0.127, "mean_absolute_difference_as_percent_of_the_mean_size": 12.5, "mean_absolute_difference_in_changes_between_members_as_percent_of_their_mean_size": 67.5}, "B2GP-PLYP-D3(BJ) against ωB97M-V": {"on_each_member's_sign": {"agree": 3, "disagree": 0}, "on_each_pair's_order": {"agree": 3, "disagree": 0}, "mean_difference": -0.00333, "mean_absolute_difference_as_percent_of_the_mean_size": 5.9, "mean_absolute_difference_in_changes_between_members_as_percent_of_their_mean_size": 26.5}, "CCSD(T) against ωB97M-V": {"on_each_member's_sign": {"agree": 3, "disagree": 0}, "on_each_pair's_order": {"agree": 3, "disagree": 0}, "mean_difference": -0.00667, "mean_absolute_difference_as_percent_of_the_mean_size": 5.7, "mean_absolute_difference_in_changes_between_members_as_percent_of_their_mean_size": 28.9}}}]}